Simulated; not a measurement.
{"subject": "A step of wet etching: the Si–O bond of SiF₃–OSi(OH)₂F, attacked in water by H₃PO₄, with 3 further water molecules", "context": "The cluster is a free molecule that stands for one site of SiO₂, with no lattice to hold it. The etchant is met in hot phosphoric acid. Clusters and etchants are crossed systematically, so this needn't be a workable etch, and one step's rate isn't a film's etch rate.", "cluster_smiles": "O[Si](O)(F)[O:2][Si:1](F)(F)F", "etchant_smiles": "[OH:3]P(O)(O)=O", "numbered_atoms": "1 is the centre, 2 leaves it, and 3 or an atom like it attacks. Protons on N, O, S and halogens are free to move, so the names are of the starting forms.", "total_charge": 0, "method": {"search": "A learned potential (OrbMol-v2), with a correction for the solvent that we fitted to DFT, searched at random for the complexes, intermediates and saddles, with protons passing directly or by way of the other molecules. It kept only paths on which the named etchant breaks the named bond, though a water may bind the centre too, and which leave the cluster's other bonds whole. So an attack by another of the molecules, on another bond or on a capping group may be faster. Most of that search ran on a quicker network that we taught to copy the potential, which then refined the lowest. All structures are closed shells, so no path by way of radicals, or of the solid's own electrons and holes, was searched.", "structures_and_vibrations": "B3LYP-D4 in PySCF, in a C-PCM continuum of water with SMD's radii (but at least 2 Å for metals), then converged the lowest candidates, followed each saddle downhill to both its ends by relaxations in short steps, and gave the vibrations, by differences of its forces. Its basis is def2-SVP on H to F, and def2-TZVP on heavier atoms without the main groups' f functions, with diffuse functions on N, chalcogens and halogens. Every structure, vibration and energy here is from DFT or beyond. ", "energies": "Final energies are single points by PySCF, in the def2-TZVPD basis with density fitting, in SMD's continuum of water at 25 °C, with SMD18's radii for Br and I and at least 2 Å for each metal. Elements past Kr have def2's scalar-relativistic core potentials, and there is no other relativity, no spin–orbit coupling and no counterpoise correction. The second continuum is C-PCM, with 1.2 times the van der Waals radii (1.32 Å for H, and at least 2.4 Å for metals) and no surface tensions. The values in a vacuum are on the same structures. There most ions with two or more negative charges don't bind their last electrons, which only the basis holds in. CCSD(T) is a composite estimate of its basis limit in a vacuum, with ωB97M-V's solvation energy added: Hartree–Fock in quadruple zeta, MP2's correlation extrapolated from triple and quadruple zeta (both by PySCF), and Psi4's DLPNO-CCSD(T) less its local MP2 in triple zeta, with its normal cut-offs, but for a tight one on pairs and looser ones on triples. The bases are jun-cc-pV(n+d)Z for H, B to F and Al to Cl, cc-pwCVnZ for the d block, and aug-cc-pwCVnZ less its highest diffuse shell for the heavier p block, with core potentials from Cu on. The d block's outer cores and the heavier p block's d shells are correlated, and other cores are frozen. On 14 small reactions of ours, the local approximation was 0.014 eV (0.6% of their mean size) from canonical CCSD(T) on average, and at most 0.04 eV (3%), and bound every complex a little too weakly.", "charges_and_bond_orders": "Charges, Wiberg's bond orders (both in intrinsic atomic orbitals) and frontier levels are ωB97M-V's in SMD. Atoms are numbered by their lines in that point's own structure, and angles are in degrees.", "free_energies": "A free energy adds to each method's energy the zero-point and thermal terms of a rigid rotor and harmonic oscillator, with Grimme's free-rotor entropy for soft modes, at 1 mol/L. Each state is the lowest arrangement that was found for it, with no symmetry number or entropy of conformers, so values are for one bond. Changes of conformer and of hydrogen bonds, the moves of protons away from an intermediate's centre or within the reactants' and products' complexes, and a metal's uptake of water are all taken to be fast.", "barriers_and_rates": "The barrier is the largest rise in free energy along the path, from the separate reactants, their complex, or any intermediate that is reached before that rise's top. B3LYP-D4, with estimated thermal terms, judges which minima off the path are so reached. But where such a minimum seemed deep enough to raise the barrier, and its way in lay within about 30 kJ/mol of that top, ωB97M-V at 25 °C settles it for all methods. Every method's barrier is along the path that is lowest by ωB97M-V, which needn't be its own lowest. Rates are Eyring's, with no tunnelling or recrossing. The continuum is that of pure water at 25 °C at every temperature, which is a rough stand-in for a hot or concentrated bath, and its own entropy is counted in the energy. Bringing molecules together costs a gas's entropy here, so a barrier from the separate reactants probably grows too fast with temperature, by roughly 15 kJ/mol in 100 K, and these rates give no reliable activation energy."}, "known_errors": "These calculations missed their check against measurements, in every method. On 31 measured rates of molecules in water, ωB97M-V's barriers are 13 kJ/mol (17%) off on average, which is over a hundredfold in rate. It orders 49 of 53 clearly different pairs of molecules' rates rightly, but its differences are about as far off as the measured ones are large. Against 19 etch rates of Si, Ge and their compounds, each taken as one site's barrier, it's 27 kJ/mol (30%) off, and orders only 16 of 21 clear pairs rightly, so it doesn't predict selectivities. Its 22 activation energies are 30 kJ/mol (51%) too low on average. No molecule tested an oxidation, fluoride's attack on Si, or any bond of Si or Ge but Si–O, and nothing tested HfO₂, ZrO₂, a low-k film or any III–V compound but AlN. For Si–O bonds, ωB97M-V's barriers are 13 kJ/mol (19%) too high on average for four methylsiloxanes with H₃O⁺ and OH⁻, but 30 (30%) too low against six etch rates of silica. In our own tests, three new searches in place of the one, with an earlier and less thorough way of following them up, moved 102 barriers by 4 kJ/mol (6%) on average, 13 of them by over 10, and by at most 26. Converging and vibrating the structures again in a triple-zeta basis on every atom moved 21 smaller cases' barriers by 1.2 kJ/mol (1.4%) on average, and by at most 4. The forces leave out the grid's response. Adding it, on a finer grid, moved 34 structures' free energies by 0.3 kJ/mol on average (0.4% of a typical barrier), and by at most 3.", "separate_reactants": {"about": "The zero of every level is the cluster alone at 1 mol/L, and the etchant together with its waters at 1 mol/L, each in the continuum.", "cluster": {"centre": "Si6", "centre's_charge": 2.17, "centre's_neighbours": [{"atoms": "Si6–O5", "group": "O(Si), which leaves", "length_ang": 1.58, "bond_order": 0.77, "charge": -1.03, "hydrogen_bonds_accepted": 0}, {"atoms": "Si6–F7", "group": "F", "length_ang": 1.582, "bond_order": 0.67, "charge": -0.56, "hydrogen_bonds_accepted": 0, "angle_from_the_leaving_atom": 112}, {"atoms": "Si6–F8", "group": "F", "length_ang": 1.582, "bond_order": 0.67, "charge": -0.56, "hydrogen_bonds_accepted": 0, "angle_from_the_leaving_atom": 112}, {"atoms": "Si6–F9", "group": "F", "length_ang": 1.581, "bond_order": 0.67, "charge": -0.56, "hydrogen_bonds_accepted": 0, "angle_from_the_leaving_atom": 111}], "highest_filled_eV": -12.473, "lowest_empty_eV": 0.453, "imaginary_modes_counted_as_real_per_cm": ["12i"]}, "etchant_with_its_waters": {"molecules": "H₃PO₄ + 3 H₂O", "highest_filled_eV": -11.023, "imaginary_modes_counted_as_real_per_cm": ["14i"]}}, "mechanism": "associative: the centre takes a new group, and the bond breaks afterwards", "lowest_path_found": [{"point": "the reactants' complex", "molecules": "Si₂H₂O₃F₄ + H₃PO₄ + 3 H₂O", "free_energy_at_25_C_kJ_per_mol": {"ωB97M-V": 15.1, "PBE0-D3(BJ)": 8.4, "r²SCAN-D4": 4.9, "LC-ωPBE-D3(BJ)": 16.3, "ωB97M-V in C-PCM": 11.1}, "energy_without_thermal_terms_by_ωB97M-V_kJ_per_mol": -59.7, "centre": "Si6", "centre's_charge": 2.15, "centre's_neighbours": [{"atoms": "Si6–O5", "group": "O(Si), which leaves", "length_ang": 1.581, "bond_order": 0.78, "charge": -1.02, "hydrogen_bonds_accepted": 0}, {"atoms": "Si6–F7", "group": "F", "length_ang": 1.581, "bond_order": 0.66, "charge": -0.56, "hydrogen_bonds_accepted": 0, "angle_from_the_leaving_atom": 113}, {"atoms": "Si6–F8", "group": "F", "length_ang": 1.587, "bond_order": 0.66, "charge": -0.57, "hydrogen_bonds_accepted": 0, "angle_from_the_leaving_atom": 109}, {"atoms": "Si6–F9", "group": "F", "length_ang": 1.582, "bond_order": 0.66, "charge": -0.56, "hydrogen_bonds_accepted": 0, "angle_from_the_leaving_atom": 113}], "imaginary_modes_counted_as_real_per_cm": ["14i"]}, {"point": "saddle 1", "what": "Between the two ends of its descents, Si6–O14 forms.", "unstable_mode_per_cm": "144i", "that_mode_mostly_changes": ["Si6–O14"], "free_energy_at_25_C_kJ_per_mol": {"ωB97M-V": 20.1, "PBE0-D3(BJ)": 19.4, "r²SCAN-D4": 13.9, "LC-ωPBE-D3(BJ)": 21.9, "ωB97M-V in C-PCM": 20.1}, "energy_without_thermal_terms_by_ωB97M-V_kJ_per_mol": -54.6, "centre": "Si6", "centre's_charge": 2.08, "centre's_neighbours": [{"atoms": "Si6–O5", "group": "O(Si), which leaves", "length_ang": 1.604, "bond_order": 0.74, "charge": -1.02, "hydrogen_bonds_accepted": 0}, {"atoms": "Si6–F7", "group": "F", "length_ang": 1.595, "bond_order": 0.64, "charge": -0.57, "hydrogen_bonds_accepted": 0, "angle_from_the_leaving_atom": 120}, {"atoms": "Si6–F8", "group": "F", "length_ang": 1.624, "bond_order": 0.6, "charge": -0.6, "hydrogen_bonds_accepted": 0, "angle_from_the_leaving_atom": 100}, {"atoms": "Si6–F9", "group": "F", "length_ang": 1.595, "bond_order": 0.64, "charge": -0.57, "hydrogen_bonds_accepted": 0, "angle_from_the_leaving_atom": 119}, {"atoms": "Si6–O14", "group": "O(P)", "length_ang": 2.259, "bond_order": 0.23, "charge": -0.98, "hydrogen_bonds_accepted": 1, "angle_from_the_leaving_atom": 83}]}, {"point": "intermediate 1", "what": "an adduct", "molecules": "Si₂H₅PO₇F₄ + 3 H₂O", "free_energy_at_25_C_kJ_per_mol": {"ωB97M-V": -1.5, "PBE0-D3(BJ)": -4.8, "r²SCAN-D4": -9.0, "LC-ωPBE-D3(BJ)": -4.4, "ωB97M-V in C-PCM": 0.0}, "energy_without_thermal_terms_by_ωB97M-V_kJ_per_mol": -75.7, "centre": "Si6", "centre's_charge": 2.04, "centre's_neighbours": [{"atoms": "Si6–O5", "group": "O(Si), which leaves", "length_ang": 1.644, "bond_order": 0.68, "charge": -1.03, "hydrogen_bonds_accepted": 0}, {"atoms": "Si6–F7", "group": "F", "length_ang": 1.625, "bond_order": 0.61, "charge": -0.59, "hydrogen_bonds_accepted": 0, "angle_from_the_leaving_atom": 120}, {"atoms": "Si6–F8", "group": "F", "length_ang": 1.628, "bond_order": 0.6, "charge": -0.59, "hydrogen_bonds_accepted": 0, "angle_from_the_leaving_atom": 122}, {"atoms": "Si6–F9", "group": "F", "length_ang": 1.669, "bond_order": 0.55, "charge": -0.63, "hydrogen_bonds_accepted": 0, "angle_from_the_leaving_atom": 93}, {"atoms": "Si6–O10", "group": "O(P)", "length_ang": 1.832, "bond_order": 0.45, "charge": -0.96, "hydrogen_bonds_accepted": 0, "angle_from_the_leaving_atom": 89}]}, {"point": "saddle 2", "what": "Between the two ends of its descents, Si6–O17 forms.", "unstable_mode_per_cm": "75i", "that_mode_mostly_changes": ["Si6–O17"], "free_energy_at_25_C_kJ_per_mol": {"ωB97M-V": 30.7, "PBE0-D3(BJ)": 31.2, "r²SCAN-D4": 26.1, "LC-ωPBE-D3(BJ)": 28.5, "ωB97M-V in C-PCM": 32.2}, "energy_without_thermal_terms_by_ωB97M-V_kJ_per_mol": -43.4, "centre": "Si6", "centre's_charge": 2.02, "centre's_neighbours": [{"atoms": "Si6–O5", "group": "O(Si), which leaves", "length_ang": 1.677, "bond_order": 0.61, "charge": -1.03, "hydrogen_bonds_accepted": 0}, {"atoms": "Si6–F7", "group": "F", "length_ang": 1.628, "bond_order": 0.59, "charge": -0.6, "hydrogen_bonds_accepted": 0, "angle_from_the_leaving_atom": 109}, {"atoms": "Si6–F8", "group": "F", "length_ang": 1.674, "bond_order": 0.55, "charge": -0.63, "hydrogen_bonds_accepted": 0, "angle_from_the_leaving_atom": 91}, {"atoms": "Si6–F9", "group": "F", "length_ang": 1.638, "bond_order": 0.59, "charge": -0.6, "hydrogen_bonds_accepted": 0, "angle_from_the_leaving_atom": 144}, {"atoms": "Si6–O14", "group": "O(P)", "length_ang": 1.775, "bond_order": 0.51, "charge": -0.98, "hydrogen_bonds_accepted": 0, "angle_from_the_leaving_atom": 89}, {"atoms": "Si6–O17", "group": "OH₂", "length_ang": 2.922, "bond_order": 0.06, "charge": -0.7, "hydrogen_bonds_accepted": 1, "angle_from_the_leaving_atom": 71}]}, {"point": "intermediate 2", "what": "an adduct", "molecules": "Si₂H₇PO₈F₄ + 2 H₂O", "free_energy_at_25_C_kJ_per_mol": {"ωB97M-V": 9.6, "PBE0-D3(BJ)": 17.5, "r²SCAN-D4": 8.4, "LC-ωPBE-D3(BJ)": 9.9, "ωB97M-V in C-PCM": 11.2}, "energy_without_thermal_terms_by_ωB97M-V_kJ_per_mol": -78.6, "centre": "Si6", "centre's_charge": 1.96, "centre's_neighbours": [{"atoms": "Si6–O5", "group": "O(Si), which leaves", "length_ang": 1.7, "bond_order": 0.57, "charge": -1.04, "hydrogen_bonds_accepted": 0}, {"atoms": "Si6–F7", "group": "F", "length_ang": 1.674, "bond_order": 0.54, "charge": -0.63, "hydrogen_bonds_accepted": 0, "angle_from_the_leaving_atom": 93}, {"atoms": "Si6–F8", "group": "F", "length_ang": 1.692, "bond_order": 0.51, "charge": -0.6, "hydrogen_bonds_accepted": 1, "angle_from_the_leaving_atom": 95}, {"atoms": "Si6–F9", "group": "F", "length_ang": 1.672, "bond_order": 0.53, "charge": -0.63, "hydrogen_bonds_accepted": 0, "angle_from_the_leaving_atom": 171}, {"atoms": "Si6–O14", "group": "O(P)", "length_ang": 1.846, "bond_order": 0.44, "charge": -0.95, "hydrogen_bonds_accepted": 0, "angle_from_the_leaving_atom": 89}, {"atoms": "Si6–O17", "group": "OH₂", "length_ang": 1.913, "bond_order": 0.38, "charge": -0.68, "hydrogen_bonds_accepted": 0, "angle_from_the_leaving_atom": 86}]}, {"point": "saddle 3", "what": "Between the two ends of its descents, H20 moves from O10 to O5.", "unstable_mode_per_cm": "644i", "that_mode_mostly_changes": ["O10–H20", "O5–H20"], "free_energy_at_25_C_kJ_per_mol": {"ωB97M-V": 23.1, "PBE0-D3(BJ)": 27.9, "r²SCAN-D4": 16.1, "LC-ωPBE-D3(BJ)": 21.8, "ωB97M-V in C-PCM": 29.4}, "energy_without_thermal_terms_by_ωB97M-V_kJ_per_mol": -56.7, "note": "By ωB97M-V, with the thermal terms, it lies under a neighbouring minimum, and so is no barrier from that side.", "centre": "Si6", "centre's_charge": 1.97, "centre's_neighbours": [{"atoms": "Si6–O5", "group": "OH(Si), which leaves", "length_ang": 1.848, "bond_order": 0.43, "charge": -0.91, "hydrogen_bonds_accepted": 0}, {"atoms": "Si6–F7", "group": "F", "length_ang": 1.677, "bond_order": 0.52, "charge": -0.61, "hydrogen_bonds_accepted": 0, "angle_from_the_leaving_atom": 87}, {"atoms": "Si6–F8", "group": "F", "length_ang": 1.66, "bond_order": 0.55, "charge": -0.62, "hydrogen_bonds_accepted": 0, "angle_from_the_leaving_atom": 90}, {"atoms": "Si6–F9", "group": "F", "length_ang": 1.657, "bond_order": 0.55, "charge": -0.63, "hydrogen_bonds_accepted": 0, "angle_from_the_leaving_atom": 176}, {"atoms": "Si6–O14", "group": "O(P)", "length_ang": 1.778, "bond_order": 0.5, "charge": -0.96, "hydrogen_bonds_accepted": 0, "angle_from_the_leaving_atom": 89}, {"atoms": "Si6–O15", "group": "OH₂", "length_ang": 1.899, "bond_order": 0.4, "charge": -0.69, "hydrogen_bonds_accepted": 0, "angle_from_the_leaving_atom": 87}], "other_changing_bonds": [{"atoms": "O5–H20", "length_ang": 1.179, "bond_order": 0.43}, {"atoms": "O10–H20", "length_ang": 1.24, "bond_order": 0.38}]}, {"point": "intermediate 3", "what": "an adduct", "molecules": "Si₂H₇PO₈F₄ + 2 H₂O", "free_energy_at_25_C_kJ_per_mol": {"ωB97M-V": 29.6, "PBE0-D3(BJ)": 37.4, "r²SCAN-D4": 27.0, "LC-ωPBE-D3(BJ)": 27.8, "ωB97M-V in C-PCM": 35.0}, "energy_without_thermal_terms_by_ωB97M-V_kJ_per_mol": -54.7, "centre": "Si6", "centre's_charge": 1.98, "centre's_neighbours": [{"atoms": "Si6–O5", "group": "OH(Si), which leaves", "length_ang": 1.904, "bond_order": 0.38, "charge": -0.86, "hydrogen_bonds_accepted": 0}, {"atoms": "Si6–F7", "group": "F", "length_ang": 1.655, "bond_order": 0.56, "charge": -0.62, "hydrogen_bonds_accepted": 0, "angle_from_the_leaving_atom": 176}, {"atoms": "Si6–F8", "group": "F", "length_ang": 1.661, "bond_order": 0.55, "charge": -0.62, "hydrogen_bonds_accepted": 0, "angle_from_the_leaving_atom": 89}, {"atoms": "Si6–F9", "group": "F", "length_ang": 1.661, "bond_order": 0.54, "charge": -0.62, "hydrogen_bonds_accepted": 0, "angle_from_the_leaving_atom": 87}, {"atoms": "Si6–O14", "group": "O(P)", "length_ang": 1.743, "bond_order": 0.51, "charge": -0.98, "hydrogen_bonds_accepted": 0, "angle_from_the_leaving_atom": 83}, {"atoms": "Si6–O17", "group": "OH₂", "length_ang": 1.883, "bond_order": 0.41, "charge": -0.69, "hydrogen_bonds_accepted": 0, "angle_from_the_leaving_atom": 87}]}, {"point": "saddle 4", "what": "Between the two ends of its descents, Si6–O5 breaks and H24 moves from O15 to O16.", "unstable_mode_per_cm": "348i", "that_mode_mostly_changes": ["O16–H24", "O15–H24"], "free_energy_at_25_C_kJ_per_mol": {"ωB97M-V": 36.4, "PBE0-D3(BJ)": 38.7, "r²SCAN-D4": 28.7, "LC-ωPBE-D3(BJ)": 34.8, "ωB97M-V in C-PCM": 48.7}, "energy_without_thermal_terms_by_ωB97M-V_kJ_per_mol": -36.1, "centre": "Si6", "centre's_charge": 2.01, "centre's_neighbours": [{"atoms": "Si6–O5", "group": "OH(Si), which leaves", "length_ang": 2.567, "bond_order": 0.11, "charge": -0.87, "hydrogen_bonds_accepted": 0}, {"atoms": "Si6–F7", "group": "F", "length_ang": 1.657, "bond_order": 0.56, "charge": -0.62, "hydrogen_bonds_accepted": 0, "angle_from_the_leaving_atom": 80}, {"atoms": "Si6–F8", "group": "F", "length_ang": 1.627, "bond_order": 0.59, "charge": -0.6, "hydrogen_bonds_accepted": 0, "angle_from_the_leaving_atom": 176}, {"atoms": "Si6–F9", "group": "F", "length_ang": 1.651, "bond_order": 0.57, "charge": -0.61, "hydrogen_bonds_accepted": 0, "angle_from_the_leaving_atom": 76}, {"atoms": "Si6–O14", "group": "O(P)", "length_ang": 1.724, "bond_order": 0.55, "charge": -0.98, "hydrogen_bonds_accepted": 0, "angle_from_the_leaving_atom": 85}, {"atoms": "Si6–O15", "group": "OH₂", "length_ang": 1.744, "bond_order": 0.54, "charge": -0.75, "hydrogen_bonds_accepted": 0, "angle_from_the_leaving_atom": 81}], "other_changing_bonds": [{"atoms": "O15–H24", "length_ang": 1.175, "bond_order": 0.44}, {"atoms": "O16–H24", "length_ang": 1.235, "bond_order": 0.39}]}, {"point": "the products' complex", "molecules": "SiH₃PO₅F₃⁻ + SiH₃O₃F + H₃O⁺ + H₂O", "free_energy_at_25_C_kJ_per_mol": {"ωB97M-V": 25.7, "PBE0-D3(BJ)": 21.6, "r²SCAN-D4": 17.4, "LC-ωPBE-D3(BJ)": 22.9, "ωB97M-V in C-PCM": 32.0}, "energy_without_thermal_terms_by_ωB97M-V_kJ_per_mol": -53.4, "centre": "Si6", "centre's_charge": 2.02, "centre's_neighbours": [{"atoms": "Si6–O5", "group": "OH(Si), which leaves", "length_ang": 3.64, "bond_order": 0, "charge": -0.92, "hydrogen_bonds_accepted": 0}, {"atoms": "Si6–F7", "group": "F", "length_ang": 1.683, "bond_order": 0.53, "charge": -0.64, "hydrogen_bonds_accepted": 0}, {"atoms": "Si6–F8", "group": "F", "length_ang": 1.7, "bond_order": 0.49, "charge": -0.61, "hydrogen_bonds_accepted": 1}, {"atoms": "Si6–F9", "group": "F", "length_ang": 1.631, "bond_order": 0.61, "charge": -0.59, "hydrogen_bonds_accepted": 0}, {"atoms": "Si6–O14", "group": "O(P)", "length_ang": 1.694, "bond_order": 0.59, "charge": -0.97, "hydrogen_bonds_accepted": 0}, {"atoms": "Si6–O17", "group": "OH", "length_ang": 1.671, "bond_order": 0.69, "charge": -0.87, "hydrogen_bonds_accepted": 1}]}], "barrier": {"at_25_C_kJ_per_mol": {"ωB97M-V": 37.9, "PBE0-D3(BJ)": 43.5, "r²SCAN-D4": 37.8, "LC-ωPBE-D3(BJ)": 39.2, "ωB97M-V in C-PCM": 48.7}, "range_over_the_methods_kJ_per_mol": 10.9, "that_range_as_percent_of_ωB97M-V's_barrier": 29, "by_ωB97M-V_it_runs": "from intermediate 1 to saddle 4", "its_parts_by_ωB97M-V_kJ_per_mol": {"energy_in_a_vacuum": 30.9, "the_continuum": 8.6, "zero_point_energy": -3.8, "thermal_enthalpy": -1.6, "minus_T_times_entropy": 3.9}, "the_same_rise_by_the_structures'_B3LYP-D4_kJ_per_mol": 44.6}, "rates": [{"celsius": 25, "barrier_by_ωB97M-V_kJ_per_mol": 37.9, "log10_of_the_rate_per_second_with_1_mol_per_L_of_etchant": {"ωB97M-V": 6.2, "PBE0-D3(BJ)": 5.2, "r²SCAN-D4": 6.2, "LC-ωPBE-D3(BJ)": 5.9, "ωB97M-V in C-PCM": 4.3}, "log10_of_the_dilute_rate_constant_from_the_separate_reactants_by_ωB97M-V_L_per_mol_s": 6.4}, {"celsius": 80, "barrier_by_ωB97M-V_kJ_per_mol": 49.7, "log10_of_the_rate_per_second_with_1_mol_per_L_of_etchant": {"ωB97M-V": 5.5, "PBE0-D3(BJ)": 5.2, "r²SCAN-D4": 6.7, "LC-ωPBE-D3(BJ)": 5.8, "ωB97M-V in C-PCM": 3.7}}, {"celsius": 160, "barrier_by_ωB97M-V_kJ_per_mol": 68.8, "log10_of_the_rate_per_second_with_1_mol_per_L_of_etchant": {"ωB97M-V": 4.7, "PBE0-D3(BJ)": 4.4, "r²SCAN-D4": 5.6, "LC-ωPBE-D3(BJ)": 4.9, "ωB97M-V in C-PCM": 3.2}}], "another_path": {"mechanism": "associative: the centre takes a new group, and the bond breaks afterwards", "points": ["the reactants' complex", "saddle 1", "intermediate 1", {"point": "saddle 5", "what": "Between the two ends of its descents, H20 moves from O17 to O5.", "unstable_mode_per_cm": "408i", "that_mode_mostly_changes": ["O17–H20", "O5–H20"], "free_energy_at_25_C_kJ_per_mol": {"ωB97M-V": 41.1, "PBE0-D3(BJ)": 37.2, "r²SCAN-D4": 29.2, "LC-ωPBE-D3(BJ)": 38.1, "ωB97M-V in C-PCM": 52.6}, "energy_without_thermal_terms_by_ωB97M-V_kJ_per_mol": -33.2, "note": "By ωB97M-V, with the thermal terms, it lies under a neighbouring minimum, and so is no barrier from that side.", "centre": "Si6", "centre's_charge": 2.05, "centre's_neighbours": [{"atoms": "Si6–O5", "group": "OH(Si), which leaves", "length_ang": 1.853, "bond_order": 0.44, "charge": -0.91, "hydrogen_bonds_accepted": 0}, {"atoms": "Si6–F7", "group": "F", "length_ang": 1.656, "bond_order": 0.57, "charge": -0.62, "hydrogen_bonds_accepted": 0, "angle_from_the_leaving_atom": 176}, {"atoms": "Si6–F8", "group": "F", "length_ang": 1.618, "bond_order": 0.62, "charge": -0.59, "hydrogen_bonds_accepted": 0, "angle_from_the_leaving_atom": 86}, {"atoms": "Si6–F9", "group": "F", "length_ang": 1.62, "bond_order": 0.61, "charge": -0.58, "hydrogen_bonds_accepted": 0, "angle_from_the_leaving_atom": 87}, {"atoms": "Si6–O13", "group": "O(P)", "length_ang": 1.661, "bond_order": 0.64, "charge": -0.97, "hydrogen_bonds_accepted": 0, "angle_from_the_leaving_atom": 92}], "other_changing_bonds": [{"atoms": "O5–H20", "length_ang": 1.159, "bond_order": 0.46}, {"atoms": "O17–H20", "length_ang": 1.271, "bond_order": 0.36}]}, {"point": "intermediate 4", "what": "an adduct", "molecules": "Si₂H₄PO₇F₄⁻ + H₃O⁺ + 2 H₂O", "free_energy_at_25_C_kJ_per_mol": {"ωB97M-V": 44.2, "PBE0-D3(BJ)": 39.3, "r²SCAN-D4": 32.8, "LC-ωPBE-D3(BJ)": 42.6, "ωB97M-V in C-PCM": 53.5}, "energy_without_thermal_terms_by_ωB97M-V_kJ_per_mol": -38.4, "centre": "Si6", "centre's_charge": 2.06, "centre's_neighbours": [{"atoms": "Si6–O5", "group": "OH(Si), which leaves", "length_ang": 1.97, "bond_order": 0.35, "charge": -0.85, "hydrogen_bonds_accepted": 0}, {"atoms": "Si6–F7", "group": "F", "length_ang": 1.644, "bond_order": 0.58, "charge": -0.61, "hydrogen_bonds_accepted": 0, "angle_from_the_leaving_atom": 174}, {"atoms": "Si6–F8", "group": "F", "length_ang": 1.611, "bond_order": 0.62, "charge": -0.58, "hydrogen_bonds_accepted": 0, "angle_from_the_leaving_atom": 83}, {"atoms": "Si6–F9", "group": "F", "length_ang": 1.612, "bond_order": 0.62, "charge": -0.57, "hydrogen_bonds_accepted": 0, "angle_from_the_leaving_atom": 84}, {"atoms": "Si6–O13", "group": "O(P)", "length_ang": 1.633, "bond_order": 0.69, "charge": -0.98, "hydrogen_bonds_accepted": 0, "angle_from_the_leaving_atom": 90}]}, {"point": "saddle 6", "what": "Between the two ends of its descents, Si6–O5 breaks.", "unstable_mode_per_cm": "128i", "that_mode_mostly_changes": ["O5–Si6"], "free_energy_at_25_C_kJ_per_mol": {"ωB97M-V": 47.4, "PBE0-D3(BJ)": 44.3, "r²SCAN-D4": 38.0, "LC-ωPBE-D3(BJ)": 48.7, "ωB97M-V in C-PCM": 55.0}, "energy_without_thermal_terms_by_ωB97M-V_kJ_per_mol": -36.5, "centre": "Si6", "centre's_charge": 2.09, "centre's_neighbours": [{"atoms": "Si6–O5", "group": "OH(Si), which leaves", "length_ang": 2.245, "bond_order": 0.22, "charge": -0.87, "hydrogen_bonds_accepted": 0}, {"atoms": "Si6–F7", "group": "F", "length_ang": 1.619, "bond_order": 0.61, "charge": -0.6, "hydrogen_bonds_accepted": 0, "angle_from_the_leaving_atom": 174}, {"atoms": "Si6–F8", "group": "F", "length_ang": 1.594, "bond_order": 0.65, "charge": -0.57, "hydrogen_bonds_accepted": 0, "angle_from_the_leaving_atom": 79}, {"atoms": "Si6–F9", "group": "F", "length_ang": 1.594, "bond_order": 0.65, "charge": -0.56, "hydrogen_bonds_accepted": 0, "angle_from_the_leaving_atom": 80}, {"atoms": "Si6–O13", "group": "O(P)", "length_ang": 1.613, "bond_order": 0.72, "charge": -0.98, "hydrogen_bonds_accepted": 0, "angle_from_the_leaving_atom": 86}]}, "the products' complex"], "barrier_at_25_C_kJ_per_mol": {"ωB97M-V": 48.9, "PBE0-D3(BJ)": 49.1, "r²SCAN-D4": 47.0, "LC-ωPBE-D3(BJ)": 53.1, "ωB97M-V in C-PCM": 55.0}}, "net_reaction": {"about": "That bond's reaction with the neutral reagent, between separate molecules in the continuum with no explicit water, each at 1 mol/L but for water, which is pure. Against eight measured equilibria, ωB97M-V's net reactions are 28 kJ/mol (109%) too favourable for the four in which HF replaces a borate's OH, and 6 (47%) off on average for the rest.", "smiles": "O=P(O)(O)O + O[Si](O)(F)O[Si](F)(F)F >> O=P(O)(O)O[Si](F)(F)F + O[Si](O)(O)F", "free_energy_at_25_C_kJ_per_mol": {"ωB97M-V": 20.1, "PBE0-D3(BJ)": 20.3, "r²SCAN-D4": 20.7, "LC-ωPBE-D3(BJ)": 20.3, "CCSD(T)": 21.1, "ωB97M-V in C-PCM": 21.9}, "energy_without_thermal_terms_by_ωB97M-V_kJ_per_mol": 21.8}, "other_saddles_or_held_points": {"about": "These are the structures' own B3LYP-D4 energies, with no thermal terms, above the reactants' complex. None is on the paths above.", "list": [{"between": ["intermediate 3", "an adduct"], "is_a_saddle": true, "energy_kJ_per_mol": 33.3, "changing_bonds_ang": ["O–H 1.15", "O–H 1.28"]}, {"between": ["intermediate 2", "an adduct"], "is_a_saddle": true, "energy_kJ_per_mol": 47.1, "changing_bonds_ang": ["O–H 1.17", "O–H 1.27"]}]}, "starts_in_the_search": 9698, "series": ["SiF₃ bound to another Si through O, in which what changes is the group that leaves", "SiF₃–OSi(OH)₂F with each etchant"], "structures_ang": {"the separate cluster": ["O -1.626 -0.254 -1.285", "Si -0.560 0.776 -0.657", "O 0.431 1.344 -1.794", "F -1.292 1.997 0.077", "O 0.223 -0.018 0.522", "Si 0.811 -1.156 1.448", "F -0.215 -2.343 1.649", "F 2.135 -1.773 0.841", "F 1.168 -0.588 2.879", "H -2.148 -0.030 -2.071", "H 1.074 2.046 -1.608"], "the reactants' complex": ["O 1.425 1.753 1.260", "Si 2.179 0.650 0.366", "O 1.557 0.408 -1.106", "F 3.696 1.145 0.253", "O 2.259 -0.811 1.085", "Si 1.838 -2.000 2.039", "F 1.244 -3.239 1.256", "F 3.119 -2.547 2.798", "F 0.816 -1.570 3.167", "O -1.744 -3.107 -0.549", "P -1.255 -1.611 -0.679", "O -0.822 -1.147 0.756", "O 0.065 -1.722 -1.525", "O -2.334 -0.794 -1.283", "O -2.123 1.895 -1.089", "O 0.298 2.323 -2.255", "O -1.215 1.338 1.368", "H 0.437 1.689 1.368", "H 1.087 1.175 -1.596", "H -1.090 -3.749 -0.219", "H -1.069 -0.203 1.039", "H 0.678 -0.931 -1.432", "H -2.305 0.934 -1.248", "H -2.933 2.374 -1.321", "H -0.630 2.234 -1.916", "H 0.237 2.217 -3.217", "H -1.647 1.710 0.553", "H -1.767 1.584 2.126"], "saddle 1": ["O -0.613 -0.048 -2.058", "Si -1.714 0.844 -1.265", "O -1.244 2.345 -0.937", "F -2.971 0.967 -2.256", "O -2.298 0.034 0.019", "Si -2.139 -0.610 1.479", "F -1.475 -2.050 1.648", "F -3.676 -1.052 1.761", "F -1.963 0.363 2.731", "O 2.440 0.209 0.479", "P 1.356 -0.671 1.186", "O 1.362 -2.095 0.578", "O 1.879 -0.814 2.665", "O 0.019 0.000 1.211", "O 0.010 2.759 1.341", "O -0.187 -2.638 -1.327", "O 1.950 0.756 -2.043", "H 0.328 0.269 -2.098", "H -0.784 2.571 -0.074", "H 2.280 0.422 -0.495", "H 0.726 -2.321 -0.221", "H 2.747 -1.242 2.780", "H 0.087 1.797 1.523", "H -0.565 3.107 2.040", "H 0.265 -3.120 -2.038", "H -0.408 -1.751 -1.702", "H 2.069 1.697 -2.259", "H 2.518 0.273 -2.666"], "intermediate 1": ["O 1.751 -1.628 0.953", "Si 0.634 -0.943 1.898", "O 0.593 0.680 1.797", "F 1.051 -1.348 3.398", "O -0.862 -1.540 1.739", "Si -2.001 -1.812 0.585", "F -1.885 -3.114 -0.379", "F -3.185 -0.739 0.271", "F -2.994 -2.632 1.646", "O -0.948 -0.921 -0.621", "P -1.091 0.013 -1.808", "O -2.184 -0.459 -2.835", "O -1.557 1.419 -1.411", "O 0.243 0.046 -2.592", "O -1.561 2.086 0.965", "O 2.384 -0.136 -1.232", "O 2.533 1.970 0.470", "H 1.997 -1.192 0.099", "H 1.341 1.177 1.368", "H 1.122 -0.015 -2.054", "H -2.001 -1.303 -3.288", "H -1.579 1.697 -0.372", "H -2.367 1.785 1.413", "H -0.815 1.577 1.373", "H 2.555 0.699 -0.726", "H 3.186 -0.325 -1.745", "H 3.373 2.111 0.936", "H 2.265 2.847 0.150"], "saddle 2": ["O -1.835 2.019 -0.229", "Si -0.874 1.611 1.021", "O -1.568 0.560 2.063", "F -0.533 2.958 1.825", "O 0.428 0.872 0.499", "Si 2.084 0.640 0.625", "F 2.501 0.718 2.197", "F 2.350 2.266 0.327", "F 3.439 0.296 -0.229", "O 1.387 -3.423 1.508", "P 0.687 -2.068 1.090", "O -0.326 -2.368 0.038", "O 0.042 -1.559 2.436", "O 1.812 -1.114 0.652", "O -2.661 0.153 -2.120", "O -0.483 -1.184 -2.197", "O 1.355 0.635 -2.205", "H -2.496 2.724 -0.132", "H -2.431 0.710 2.478", "H 2.126 -3.341 2.137", "H -3.399 -0.363 -1.757", "H -0.625 -0.824 2.355", "H -2.464 0.839 -1.443", "H -0.398 -1.668 -1.293", "H 0.254 -0.482 -2.234", "H -1.378 -0.674 -2.184", "H 0.964 1.513 -2.340", "H 2.041 0.553 -2.887"], "intermediate 2": ["O -0.305 -2.416 1.872", "Si -0.830 -2.054 0.379", "O -2.372 -1.492 0.374", "F -0.859 -3.456 -0.417", "O 0.032 -0.959 -0.365", "Si 1.307 -0.393 -1.336", "F 1.418 -1.825 -2.195", "F 2.524 -0.837 -0.248", "F 2.388 0.351 -2.373", "O -1.050 2.404 0.042", "P 0.348 1.960 0.534", "O 0.132 1.169 1.850", "O 1.136 3.285 0.836", "O 1.182 1.246 -0.496", "O -2.371 0.658 -1.292", "O 1.802 -0.707 2.354", "O -0.042 0.209 -2.550", "H 0.455 -1.891 2.214", "H -3.104 -2.016 0.733", "H -0.953 0.366 -2.169", "H -2.590 -0.119 -0.722", "H 0.782 3.840 1.554", "H -3.187 0.935 -1.738", "H 0.844 0.487 2.124", "H 2.456 -0.651 3.069", "H 2.297 -0.792 1.509", "H -1.632 1.719 -0.451", "H 0.192 0.980 -3.093"], "saddle 3": ["O 1.142 2.677 -2.431", "Si 0.107 1.610 -1.796", "O -0.312 0.598 -2.976", "F -1.195 2.378 -1.249", "O 0.709 0.750 -0.526", "Si 1.191 1.329 1.162", "F 0.984 2.894 0.595", "F 2.793 1.252 0.738", "F 1.497 1.841 2.707", "O 0.991 -1.629 -0.427", "P 1.004 -1.748 1.092", "O 2.191 -2.607 1.639", "O -0.290 -2.434 1.633", "O 1.164 -0.361 1.710", "O -0.659 1.337 1.591", "O -1.534 -1.476 -1.768", "O -2.116 -0.723 0.800", "H 1.530 3.356 -1.858", "H -0.831 -0.203 -2.700", "H 0.864 -0.413 -0.638", "H 2.201 -3.552 1.401", "H -1.116 -1.904 1.397", "H -1.119 2.173 1.408", "H -1.253 0.588 1.268", "H -0.737 -1.939 -1.443", "H -2.064 -2.143 -2.233", "H -2.097 -0.918 -0.171", "H -3.047 -0.733 1.074"], "intermediate 3": ["O 0.864 -0.396 -2.210", "Si 1.305 0.752 -1.191", "O 0.448 2.112 -1.468", "F 2.845 1.085 -1.480", "O 1.323 0.311 0.410", "Si -0.167 -0.113 1.517", "F -1.484 -0.579 2.403", "F -0.240 1.474 1.998", "F 0.942 -0.528 2.682", "O -3.441 1.025 0.571", "P -2.468 0.464 -0.543", "O -3.103 -0.718 -1.173", "O -2.219 1.648 -1.556", "O -1.077 0.179 0.059", "O -0.896 -2.298 -1.509", "O 3.530 0.158 1.573", "O 0.011 -1.885 0.906", "H 0.204 -1.110 -2.005", "H 0.674 2.937 -1.009", "H -3.156 1.851 1.002", "H 0.865 -2.324 1.053", "H 2.259 0.263 0.901", "H -0.951 -3.169 -1.931", "H -1.803 -1.902 -1.505", "H 3.347 -0.072 2.499", "H 3.992 1.013 1.607", "H -1.275 1.956 -1.588", "H -0.329 -2.135 -0.013"], "saddle 4": ["O -0.628 -0.918 -2.070", "Si -0.336 0.647 -2.376", "O -1.577 1.599 -1.971", "F -0.190 0.849 -3.960", "O 1.049 1.159 -1.673", "Si 1.619 1.358 0.823", "F 2.083 2.860 0.298", "F 2.077 1.513 2.376", "F 2.978 0.700 0.155", "O 1.321 -2.068 -0.724", "P 1.146 -1.698 0.708", "O 2.386 -2.060 1.616", "O -0.062 -2.439 1.394", "O 0.889 -0.199 0.953", "O -0.020 1.955 0.864", "O -2.081 0.831 1.402", "O -2.212 -1.509 0.136", "H 0.124 -1.443 -1.660", "H -1.941 1.579 -1.073", "H 1.901 0.868 -2.036", "H 2.804 -2.920 1.432", "H -0.944 -2.212 0.974", "H -0.163 2.901 0.709", "H -1.006 1.378 1.139", "H -2.134 0.654 2.356", "H -2.166 -0.054 0.941", "H -3.061 -1.969 0.038", "H -1.856 -1.364 -0.770"], "the products' complex": ["O -2.719 1.257 -0.261", "Si -1.599 1.969 0.695", "O -1.197 1.067 2.002", "F -2.242 3.333 1.242", "O -0.315 2.225 -0.218", "Si 2.568 0.006 -0.087", "F 3.094 -0.494 1.432", "F 2.086 0.502 -1.639", "F 4.034 -0.357 -0.703", "O 1.355 -3.215 1.259", "P 0.459 -1.999 0.812", "O -0.808 -2.402 0.143", "O 0.243 -1.177 2.129", "O 1.373 -1.193 -0.147", "O -1.936 -0.930 -1.611", "O -0.064 -0.192 -3.131", "O 2.138 1.516 0.485", "H -3.649 1.202 0.017", "H -1.765 1.062 2.790", "H 0.897 -3.918 1.754", "H -1.500 -1.532 -0.902", "H -0.313 -0.349 2.058", "H -2.287 -0.125 -1.136", "H -1.175 -0.605 -2.248", "H 0.709 0.079 -2.588", "H -0.299 0.588 -3.658", "H 0.618 2.028 0.078", "H 2.294 1.651 1.433"], "saddle 5": ["O -1.950 -2.434 0.348", "Si -2.337 -0.911 -0.007", "O -2.733 0.047 1.228", "F -3.635 -0.996 -0.935", "O -1.102 -0.169 -0.842", "Si 0.068 -0.844 -2.110", "F 1.048 -1.410 -3.319", "F 0.125 0.660 -2.703", "F -1.103 -1.891 -2.507", "O 0.491 -2.226 1.345", "P 1.475 -1.419 0.590", "O 2.874 -2.153 0.639", "O 1.166 -1.268 -0.938", "O 1.643 0.016 1.171", "O -0.612 1.359 2.274", "O 2.175 1.966 -0.336", "O -0.650 2.145 -0.262", "H -1.060 -2.534 0.781", "H -2.015 0.503 1.739", "H -0.917 0.949 -0.598", "H 3.614 -1.698 0.199", "H -0.555 1.795 3.138", "H 0.213 0.843 2.160", "H 1.924 0.787 0.528", "H 2.583 1.716 -1.181", "H 1.265 2.249 -0.558", "H -1.322 2.773 -0.577", "H -0.673 2.144 0.733"], "intermediate 4": ["O -1.843 -1.909 0.667", "Si -2.175 -0.418 0.160", "O -2.257 0.748 1.267", "F -3.600 -0.456 -0.552", "O -1.032 0.020 -0.982", "Si -0.125 -1.094 -2.331", "F 0.530 -1.942 -3.577", "F 0.257 0.334 -2.971", "F -1.584 -1.752 -2.525", "O 0.702 -1.580 1.344", "P 1.624 -1.422 0.170", "O 2.667 -2.623 0.248", "O 0.827 -1.744 -1.174", "O 2.342 -0.111 0.002", "O 1.371 1.987 0.929", "O 0.025 0.656 2.695", "O -0.442 2.543 -0.934", "H -0.908 -2.003 1.002", "H -1.501 0.815 1.908", "H -0.798 1.011 -1.018", "H 3.372 -2.593 -0.422", "H 0.844 1.619 1.714", "H 0.701 2.303 0.254", "H 1.814 1.124 0.512", "H 0.352 -0.230 2.388", "H 0.130 0.691 3.658", "H -0.103 2.921 -1.763", "H -1.190 3.105 -0.668"], "saddle 6": ["O -1.868 -1.901 0.691", "Si -2.205 -0.396 0.209", "O -2.334 0.724 1.369", "F -3.647 -0.456 -0.483", "O -1.087 0.064 -0.909", "Si -0.012 -1.200 -2.421", "F 0.681 -2.029 -3.628", "F 0.330 0.267 -2.944", "F -1.501 -1.733 -2.623", "O 0.712 -1.600 1.350", "P 1.619 -1.445 0.167", "O 2.675 -2.633 0.240", "O 0.796 -1.804 -1.163", "O 2.311 -0.130 -0.047", "O 1.346 1.977 0.893", "O 0.037 0.653 2.687", "O -0.448 2.643 -0.928", "H -0.931 -2.005 1.003", "H -1.557 0.807 1.978", "H -0.869 1.038 -0.975", "H 3.369 -2.604 -0.442", "H 0.823 1.605 1.680", "H 0.675 2.318 0.226", "H 1.780 1.123 0.467", "H 0.358 -0.234 2.378", "H 0.196 0.704 3.642", "H -0.091 2.999 -1.758", "H -1.158 3.251 -0.660"]}, "run_times": ["search by a learned potential (OrbMol-v2) plus a model of solvation (28 atoms): 695 s on 32 vCPUs (AMD EPYC).", "convergence of saddles, with the descents to their ends, by B3LYP-D4 in C-PCM water, in PySCF, 11 runs (28 atoms): 210 to 1,088 s each on 16 vCPUs (AMD EPYC, Intel Xeon).", "relaxation of the lowest candidates by B3LYP-D4 in C-PCM water, in PySCF, 6 runs (28 atoms): 538 to 1,298 s each on 16 vCPUs (AMD EPYC, Intel Xeon).", "vibrations by B3LYP-D4 in C-PCM water, in PySCF, 12 runs (28 atoms): 759 to 1,513 s each on 32 vCPUs (AMD EPYC).", "search by a learned potential (OrbMol-v2) plus a model of solvation, 3 runs (11 to 17 atoms): 78 to 428 s each on 16 vCPUs (AMD EPYC, Intel Xeon).", "relaxation of the lowest candidates by B3LYP-D4 in C-PCM water, in PySCF, 5 runs (8 to 17 atoms): 61 to 437 s each on 4 vCPUs (AMD EPYC).", "vibrations by B3LYP-D4 in C-PCM water, in PySCF, 3 runs (11 to 17 atoms): 85 to 212 s each on 16 vCPUs (AMD EPYC).", "search by a learned potential (OrbMol-v2) plus a model of solvation, 2 runs (8 atoms): 142 to 161 s each on 4 vCPUs (AMD EPYC).", "vibrations by B3LYP-D4 in C-PCM water, in PySCF, 2 runs (8 atoms): 67 to 79 s each on 4 vCPUs (AMD EPYC).", "def2-TZVPD single points in PySCF, in four functionals in SMD water, and in ωB97M-V also in C-PCM and a vacuum, 12 runs (28 atoms): 764 to 1,310 s each on 8 vCPUs (AMD EPYC).", "def2-TZVPD single points in PySCF, in four functionals in SMD water, and in ωB97M-V also in C-PCM and a vacuum, 5 runs (8 to 17 atoms): 111 to 228 s each on 4 vCPUs (AMD EPYC)."]}